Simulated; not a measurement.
{"formula": "MnNi14Zn", "space_group": "Amm2", "property": "electric field gradients and quadrupole couplings", "method": {"name": "r²SCAN", "program": "our DFT code", "known_error": "In our tests on 74 crystals, none a known magnet or with a U, 83 quadrupole couplings lay typically 10% from the measured ones, but small ones can be far off, and in four salts with nearly degenerate d orbitals Fe's Mössbauer splittings were mostly 1.6 to 3 times too large."}, "notes": ["The gradients are for atoms at rest. Vzz is the tensor's principal value of largest size. A coupling is the size of eQVzz/h, for the isotope's tabulated quadrupole moment Q (Stone, IAEA, INDC(NDS)-0833, 2021). A site's number counts its element's sites in the structure's order.", "The gradients are those of the magnetic state, whose order, uneven filling of the orbitals or slight distortion can give a site a gradient or an asymmetry that the structure's symmetry forbids. Where it makes a site's atoms differ, the largest is given. An NQR line leaves out the hyperfine field of that order, which would split it.", "The remaining notes are on the crystal's structure and ground state.", "r²SCAN can give a metal moments that are too large, or that the real one lacks, and can choose the wrong order."], "caution": "Some of these results are doubtful; see the notes after them.", "values": {"sites": {"Mn": {"Vzz_1e21_V_per_m2": 1.96, "asymmetry": 0.24, "Vzz_axis": "along b (towards a neighbouring Zn)", "isotope": "55Mn", "quadrupole_coupling_size_MHz": 15.6, "highest_NQR_line_MHz": 4.64}, "Ni1": {"Vzz_1e21_V_per_m2": 1.32, "asymmetry": 0.91, "isotope": "61Ni", "quadrupole_coupling_size_MHz": 5.18, "highest_NQR_line_MHz": 2.92}, "Ni2": {"Vzz_1e21_V_per_m2": 1.93, "asymmetry": 0.35, "isotope": "61Ni", "quadrupole_coupling_size_MHz": 7.54, "highest_NQR_line_MHz": 3.85}, "Ni3": {"Vzz_1e21_V_per_m2": -0.86, "asymmetry": 0.83, "isotope": "61Ni", "quadrupole_coupling_size_MHz": 3.38, "highest_NQR_line_MHz": 1.87}, "Ni4": {"Vzz_1e21_V_per_m2": 0.98, "asymmetry": 0.84, "isotope": "61Ni", "quadrupole_coupling_size_MHz": 3.84, "highest_NQR_line_MHz": 2.14}, "Ni5": {"Vzz_1e21_V_per_m2": -1.18, "asymmetry": 0.43, "isotope": "61Ni", "quadrupole_coupling_size_MHz": 4.64, "highest_NQR_line_MHz": 2.39}, "Ni6": {"Vzz_1e21_V_per_m2": -1.06, "asymmetry": 0.41, "isotope": "61Ni", "quadrupole_coupling_size_MHz": 4.16, "highest_NQR_line_MHz": 2.14}, "Ni7": {"Vzz_1e21_V_per_m2": 1.99, "asymmetry": 0.54, "isotope": "61Ni", "quadrupole_coupling_size_MHz": 7.8, "highest_NQR_line_MHz": 4.08}, "Zn": {"Vzz_1e21_V_per_m2": 0.47, "asymmetry": 0.79, "isotope": "67Zn", "quadrupole_coupling_size_MHz": 1.37, "highest_NQR_line_MHz": 0.376}}}, "structure": {"cell": {"a": 8.121, "b": 4.981, "c": 8.571}, "sites": [["Mn", "2a", 0, 0, 0], ["Ni", "2b", 0.5, 0, 0.1664], ["Ni", "2b", 0.5, 0, 0.6657], ["Ni", "4c", 0.2503, 0, 0.3324], ["Ni", "4c", 0.2519, 0, 0.8327], ["Ni", "4d", 0, 0.2502, 0.7491], ["Ni", "4e", 0.5, 0.2505, 0.9143], ["Ni", "8f", 0.2541, 0.2494, 0.0835], ["Zn", "2a", 0, 0, 0.5014]], "relaxed_in": "r²SCAN", "starting_structure": "a calculated one from the Alexandria database"}, "ground_state": {"method": "r²SCAN", "program": "our DFT code", "energy_above_hull_meV_per_atom": 46, "magnetic_order": "ferromagnetic"}, "notes_on_the_results": {"notes": ["By Löwdin's projections, Mn's d orbitals hold 5.74 electrons, and dxy + dx²−y² − (dxz + dyz)/2 − dz² is +0.03, with z along the axis of Vzz. These counts move charge from anions to cations, so they compare only between sites with like neighbours, and to about 0.03 electron. A positive imbalance makes Vzz more positive, but uneven p orbitals, which aren't counted, often outweigh it.", "The gradient at Ni1, Ni2, Ni3, Ni4, Ni5, Ni6 and Ni7 is less sure than the known error says. In our repeats of gradients over 0.3 × 10²¹ V/m² that passed our other checks, our DFT code's and VASP's sizes differed by over a quarter at 17 of 48 sites of Ni and 12 of 44 of Ir, against 4% of all others.", "At Ni1, Ni2, Ni3, Ni4, Ni5, Ni6, Ni7 and Zn, a coarser mesh of k-points may change the gradient by up to a quarter, or by 0.04 × 10²¹ V/m² where it is small.", "Where the asymmetry is near 1, Vzz's sign and axis say little."]}, "run_times": {"this_property": ["Our DFT code, r²SCAN single point with electric field gradients, 2 runs (16 atoms, spin-polarised): 2.4 min (480 k-points) and 8.4 min (1,080 k-points) on 16 vCPUs (Intel Xeon).", "Our DFT code, r²SCAN single point (16 atoms, 1,200 k-points, spin-polarised): 8.2 min on 16 vCPUs (Intel Xeon).", "Together these used 5.1 vCPU-hours."]}}